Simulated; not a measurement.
{"formula": "V4FeGaC2", "space_group": "P-6m2", "property": "magnetic moments under pressure", "method": {"name": "r²SCAN, from cells of slightly less and more volume with the shape and atoms relaxed, at 0 K", "program": "dft", "known_error": "In our tests of r²SCAN on three strongly magnetic metals, the net moment's fall with pressure was within 12% of the measured one in two of them, but three times too small in YFe₂, and in 29 crystals whose d ln m/d ln V was 1 or more, another meta-GGA found no magnetic order in half, and typically differed by a factor of two in the rest."}, "notes": ["The remaining notes are on the crystal's structure and ground state.", "r²SCAN puts the magnetic metals Cr, Fe and Co too low in energy beside many of their compounds, so one that has been made can seem unstable, most of all where that element is among its competing phases.", "r²SCAN can give a metal moments that are too large, or that the real one lacks, and can choose the wrong order."], "caution": "Some of these results are doubtful; see the notes after them.", "structure": {"cell": {"a": 2.885, "c": 12.764}, "sites": [["V", "2g", 0, 0, 0.3355], ["V", "2h", "1/3", "2/3", 0.1588], ["Fe", "1a", 0, 0, 0], ["Ga", "1d", "1/3", "2/3", 0.5], ["C", "2i", "2/3", "1/3", 0.2476]], "relaxed_in": "r²SCAN", "starting_structure": "a calculated one from the Open Quantum Materials Database"}, "values": {"log_moment_slope_with_log_volume": 1.72, "hydrostatic_bulk_modulus_GPa": 183}, "ground_state": {"method": "r²SCAN", "program": "dft", "energy_above_hull_meV_per_atom": 86, "magnetic_order": "ferrimagnetic", "kind_of_order_is_decided_in_this_method": false}, "notes_on_the_results": {"notes": ["With 2% less and more volume (steps of 0.02 in ln V), and the shape and atoms relaxed, in the same magnetic order, the pressure changes by +3.81 and −3.52 GPa, which is a bulk modulus of 183 GPa. Each 1% of volume changes a by 0.33% and c by 0.34%.", "The integral of the spin density's size, which is 0.56 μB per atom, changes by −3.47% when squeezed and by +3.41% when stretched, so d ln m/d ln V is 1.72. The net moment changes by −0.025 and +0.012 μB per formula unit.", "Its elastic constants didn't settle whether the structure is mechanically stable, and these results are for it with its symmetry kept.", "The remaining notes are on the crystal's structure and ground state.", "The magnetic order is undecided, since the lowest states are too close to rank with confidence."]}, "run_times": {"this_property": ["r²SCAN relaxation in a fixed cell, 5 runs (8 atoms, 1,156 k-points, spin-polarised): from 14 s (2 steps) to 59 s (5 steps) on 16 vCPUs, summing to 2.5 min."]}}